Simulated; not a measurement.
{"material": "amorphous SiO₂/largely crystalline HfO₂ with an oxide layer of 75% Rb and 25% Y", "family": "dipole layers between amorphous silica and largely crystalline hafnia", "design": {"dopant": "Rb", "codopant": "Y", "share": 25}, "added_cations_1e14_per_cm2": {"Rb": 5.44, "Y": 1.81}, "method": "Learned potentials made this structure. NEP89 quenched the two films, and PET-MAD relaxed them, and then, with every mass set to 25 u, melted the middle of the stack at 5000 K, held it at 3200 K for 4.5 ps, cooled it to 1400 K in 9 ps and then to 100 K, and relaxed it. r²SCAN at 500 eV (PAW, Γ point, dipole correction) then relaxed it for up to 12 steps, towards 0.12 eV/Å. Atoms tagged 0 stayed where the potentials put them, and those tagged 2 moved as one body. The undoped stacks' and crystalline oxides' values were calculated beforehand in the DFT code, with the same PAW files. A threshold shift is the vacuum step of a blank, which is the same stack with a layer of HfO₂, less this stack's.", "check_against_measurements": "This method missed its check: for six elements, differences between mean shifts were 0.32 V off, where 0.25 was allowed and predicting no change gives 0.44. That supports a large change's direction, and not its size. The other quantities are unchecked. No measured shift was compared for Rb. Measured with Y alone, in other stacks: −0.14 V for 0.1 nm of its oxide, and −0.22 V for 0.7 nm (Zheng et al., IEEE Transactions on Electron Devices, 2022).", "limits": "There is no silicon channel, gate metal or fixed charge, and the layer was put at the interface by hand. The potentials have no explicit long-range electrostatics. PET-MAD's energies favour large dipoles more than r²SCAN's do, so it probably exaggerates differences between layers. The slab's free faces can set its gap. The melt's height is fixed by an assumed volume for each oxide, which the added thickness mostly repeats.", "note": "This is one small glass. Its step scatters from glass to glass by 0.6 to 1.2 V, depending on the layer, so only the mean of many is a prediction. A state's shares are as the DFT code divides it among the atoms, and another division would give other shares.", "zero_of_the_shifts": "The blank only adds HfO₂ to HfO₂, which should shift nothing, yet its vacuum step lies 0.26 ± 0.05 V from that of the stack with no layer, for an unknown cause. So the zero of these shifts is unsure by about that much, and those from the blank were mostly more negative than the measured ones.", "threshold_shift_of_all_cells_V": {"mean": -1.668, "standard_error": 0.107, "cells": 122, "mean_from_the_stack_with_no_layer": -1.406}, "r2SCAN": {"vacuum_step_hafnia_less_silica_eV": -0.975, "slab_gap_eV": 3.929, "highest_filled_state_shares": {"O": 0.93, "Si": 0.04, "Hf": 0.0, "Rb": 0.03, "Y": 0.0}, "lowest_empty_state_shares": {"O": 0.4, "Si": 0.0, "Hf": 0.6, "Rb": 0.0, "Y": 0.0}, "threshold_shift_V": -0.652, "largest_force_left_eV_per_angstrom": 0.093, "dopants": {"Rb": {"effective_coordination_number": 5.47, "oxygen_bond_angstrom": 2.905, "share_of_its_oxygens_on_Si": 0.58, "share_of_its_oxygens_on_Hf": 0.46}, "Y": {"effective_coordination_number": 4.52, "oxygen_bond_angstrom": 2.188, "share_of_its_oxygens_on_Si": 0.22, "share_of_its_oxygens_on_Hf": 0.78}}, "Si_O_Si_bridges": 45, "oxygens_on_one_Si": 6, "O_O_bonds": 0}, "structure_from_the_learned_potentials": {"cell_angstrom": [10.5, 10.5, 30.0], "elements": "O O O Si O Si Si Si O O O O O O Si O Si Si O O O O O O Si O Si O O Si Si Si O Si O O O Si Si O O O O O O O O Si O O O Si O Si O O O O O O Si O Si O Si O Si O Si O Si O O O O O O O Hf O O O O O O Hf Hf Hf O Hf O Hf O O Hf O O O O O O O O O O Hf O O Hf O O O O Hf O Hf Hf O O O O Hf O Hf O O Hf O O O Hf Hf O O Hf Hf Hf Hf O Hf Hf O O Hf O O Rb O Rb Rb O O O Y Rb Rb Rb Y", "tags": "10100011111111100111100011000101010111110011101110101110000000100111000011211211212212221111122212121121122211221111222221211221111121222221222111111111111111", "positions_angstrom": [[6.342, 8.208, 11.715], [4.009, 0.845, 6.094], [1.331, 2.343, 12.117], [4.506, 9.771, 6.209], [3.148, 3.468, 6.561], [2.521, 4.906, 7.158], [3.221, 4.506, 9.956], [8.718, 3.051, 9.602], [4.417, 1.916, 14.037], [10.074, 6.857, 14.403], [9.91, 2.714, 13.791], [0.228, 10.425, 12.001], [2.251, 5.426, 10.843], [1.626, 7.129, 12.652], [4.274, 1.078, 12.694], [4.399, 2.02, 8.454], [7.486, 9.611, 6.4], [3.47, 1.784, 9.872], [6.294, 3.718, 12.592], [2.372, 0.615, 10.307], [7.982, 10.335, 11.505], [7.993, 0.663, 6.259], [10.472, 0.589, 6.643], [8.596, 8.468, 5.986], [6.44, 9.801, 11.467], [6.519, 5.82, 11.017], [9.773, 7.464, 6.542], [3.448, 8.718, 5.498], [9.188, 4.302, 8.671], [1.604, 0.788, 11.754], [3.411, 1.947, 7.156], [8.87, 7.933, 14.655], [0.634, 7.739, 5.652], [10.449, 3.256, 12.415], [2.069, 1.305, 7.815], [2.806, 0.288, 12.79], [3.993, 7.227, 11.252], [9.365, 9.508, 11.875], [0.781, 6.013, 13.633], [7.173, 3.346, 10.044], [2.666, 6.396, 6.45], [0.243, 10.16, 9.039], [9.617, 8.456, 10.67], [2.505, 3.084, 9.828], [0.236, 4.875, 12.575], [9.349, 5.873, 6.469], [5.779, 10.016, 10.015], [2.339, 7.001, 11.19], [1.582, 7.917, 10.062], [8.902, 1.745, 8.537], [4.387, 1.796, 11.229], [9.834, 4.478, 7.183], [4.675, 4.302, 10.564], [6.236, 4.195, 11.113], [9.577, 2.976, 10.998], [1.863, 9.152, 7.338], [10.144, 7.732, 8.118], [6.03, 9.548, 5.627], [9.42, 3.087, 6.377], [0.948, 4.583, 7.331], [9.185, 1.55, 6.937], [3.348, 5.159, 8.515], [5.587, 7.09, 10.774], [7.209, 9.273, 7.963], [2.166, 7.961, 6.223], [5.532, 0.005, 12.612], [0.18, 8.542, 9.436], [7.481, 7.204, 15.034], [1.078, 0.036, 7.699], [4.611, 9.432, 7.806], [5.838, 8.989, 8.761], [5.655, 7.423, 9.149], [3.923, 1.167, 17.233], [0.597, 0.678, 20.87], [1.736, 4.252, 24.45], [8.376, 4.122, 20.193], [8.424, 7.692, 20.678], [4.175, 0.743, 24.5], [10.023, 0.607, 19.053], [9.101, 8.991, 15.897], [1.771, 2.505, 22.493], [9.024, 1.085, 17.329], [1.735, 0.752, 24.446], [6.988, 7.746, 24.451], [5.891, 0.707, 20.859], [5.613, 4.246, 22.977], [0.364, 4.248, 22.974], [8.281, 5.995, 24.075], [0.567, 7.725, 20.86], [7.239, 9.552, 20.349], [3.092, 0.709, 20.506], [1.83, 6.061, 20.296], [0.725, 2.139, 18.691], [4.178, 4.245, 24.501], [5.612, 0.744, 22.978], [9.425, 0.748, 24.502], [6.049, 2.393, 18.756], [1.773, 9.496, 22.492], [0.713, 9.423, 18.824], [9.428, 4.247, 24.5], [8.45, 6.422, 18.386], [8.432, 0.901, 20.302], [9.744, 2.5, 22.684], [1.031, 4.247, 20.796], [3.476, 5.734, 19.084], [8.279, 9.495, 24.076], [9.749, 9.5, 22.687], [4.496, 2.495, 22.687], [4.554, 0.749, 19.047], [3.477, 2.919, 19.376], [7.023, 5.997, 22.491], [9.747, 5.997, 22.681], [3.081, 7.676, 20.643], [4.893, 4.202, 18.887], [5.854, 7.981, 20.703], [7.209, 2.518, 20.424], [8.278, 2.497, 24.077], [4.497, 9.494, 22.684], [7.024, 9.491, 22.494], [6.987, 4.249, 24.447], [1.737, 7.746, 24.444], [7.786, 10.139, 16.999], [1.774, 5.994, 22.488], [9.828, 7.72, 19.183], [6.259, 9.982, 18.579], [4.498, 5.994, 22.684], [0.362, 0.75, 22.977], [5.821, 4.18, 20.815], [3.613, 9.368, 18.892], [6.023, 5.959, 19.017], [2.096, 9.443, 20.369], [1.814, 2.394, 20.333], [9.429, 7.745, 24.497], [8.676, 9.368, 18.777], [0.364, 7.746, 22.972], [5.616, 7.744, 22.977], [3.028, 5.994, 24.073], [3.027, 2.496, 24.076], [4.177, 7.744, 24.501], [7.49, 5.886, 20.35], [3.029, 9.493, 24.075], [7.021, 2.495, 22.494], [6.984, 0.745, 24.447], [4.574, 7.578, 19.164], [5.446, 4.317, 16.897], [5.09, 7.566, 17.194], [3.869, 4.58, 13.464], [0.766, 6.401, 18.655], [4.99, 8.797, 14.697], [0.763, 0.943, 15.329], [6.561, 0.51, 15.786], [8.96, 8.873, 13.297], [1.708, 5.486, 14.794], [5.25, 2.172, 16.052], [7.608, 1.747, 13.537], [10.422, 4.282, 16.934], [2.084, 7.557, 16.542], [6.7, 6.237, 16.882]]}, "structure_after_r2SCAN": {"cell_angstrom": [10.5, 10.5, 30.0], "elements": "O O O Si O Si Si Si O O O O O O Si O Si Si O O O O O O Si O Si O O Si Si Si O Si O O O Si Si O O O O O O O O Si O O O Si O Si O O O O O O Si O Si O Si O Si O Si O Si O O O O O O O Hf O O O O O O Hf Hf Hf O Hf O Hf O O Hf O O O O O O O O O O Hf O O Hf O O O O Hf O Hf Hf O O O O Hf O Hf O O Hf O O O Hf Hf O O Hf Hf Hf Hf O Hf Hf O O Hf O O Rb O Rb Rb O O O Y Rb Rb Rb Y", "tags": "10100011111111100111100011000101010111110011101110101110000000100111000011211211212212221111122212121121122211221111222221211221111121222221222111111111111111", "positions_angstrom": [[6.401, 8.191, 11.688], [4.009, 0.845, 6.094], [1.35, 2.198, 12.061], [4.506, 9.771, 6.209], [3.148, 3.468, 6.561], [2.521, 4.906, 7.158], [3.257, 4.482, 9.953], [8.724, 3.035, 9.588], [4.396, 1.902, 13.949], [10.1, 6.531, 14.216], [10.034, 2.78, 13.777], [0.304, 10.277, 11.95], [2.323, 5.445, 10.812], [1.652, 7.091, 12.606], [4.321, 1.029, 12.628], [4.399, 2.02, 8.454], [7.486, 9.611, 6.4], [3.48, 1.764, 9.853], [6.401, 3.652, 12.557], [2.423, 0.548, 10.244], [8.067, 10.271, 11.495], [7.993, 0.663, 6.259], [10.472, 0.589, 6.643], [8.596, 8.468, 5.986], [6.513, 9.782, 11.444], [6.516, 5.796, 11.018], [9.773, 7.464, 6.542], [3.448, 8.718, 5.498], [9.188, 4.302, 8.671], [1.659, 0.66, 11.697], [3.411, 1.947, 7.156], [8.896, 7.59, 14.431], [0.634, 7.739, 5.652], [10.52, 3.177, 12.331], [2.069, 1.305, 7.815], [2.884, 0.178, 12.714], [4.032, 7.269, 11.265], [9.426, 9.39, 11.834], [0.871, 5.825, 13.449], [7.179, 3.341, 9.996], [2.666, 6.396, 6.45], [0.243, 10.16, 9.039], [9.631, 8.364, 10.609], [2.515, 3.069, 9.835], [0.335, 4.782, 12.312], [9.349, 5.873, 6.469], [5.824, 10.017, 10.009], [2.388, 7.009, 11.155], [1.632, 7.935, 10.029], [8.902, 1.745, 8.537], [4.419, 1.755, 11.181], [9.834, 4.478, 7.183], [4.702, 4.254, 10.563], [6.268, 4.163, 11.093], [9.574, 2.866, 10.974], [1.863, 9.152, 7.338], [10.144, 7.732, 8.118], [6.03, 9.548, 5.627], [9.42, 3.087, 6.377], [0.948, 4.583, 7.331], [9.185, 1.55, 6.937], [3.348, 5.159, 8.515], [5.613, 7.082, 10.766], [7.209, 9.273, 7.963], [2.166, 7.961, 6.223], [5.615, 0.008, 12.576], [0.214, 8.533, 9.414], [7.468, 6.876, 14.629], [1.078, 0.036, 7.699], [4.611, 9.432, 7.806], [5.838, 8.989, 8.761], [5.655, 7.423, 9.149], [4.034, 0.774, 16.837], [0.718, 0.29, 20.423], [1.879, 3.848, 24.007], [8.506, 3.714, 19.745], [8.559, 7.279, 20.253], [4.318, 0.339, 24.057], [10.143, 0.234, 18.622], [9.131, 8.45, 15.8], [1.914, 2.101, 22.051], [9.045, 0.757, 16.986], [1.878, 0.348, 24.004], [7.131, 7.342, 24.008], [6.013, 0.32, 20.419], [5.756, 3.842, 22.534], [0.508, 3.844, 22.532], [8.424, 5.591, 23.632], [0.681, 7.337, 20.41], [7.368, 9.151, 19.947], [3.202, 0.308, 20.101], [1.93, 5.667, 19.846], [0.891, 1.733, 18.226], [4.321, 3.841, 24.058], [5.756, 0.34, 22.535], [9.569, 0.344, 24.06], [6.179, 1.987, 18.282], [1.916, 9.092, 22.05], [0.831, 9.049, 18.366], [9.572, 3.843, 24.058], [8.561, 6.019, 17.971], [8.562, 0.525, 19.907], [9.887, 2.096, 22.242], [1.152, 3.846, 20.348], [3.597, 5.304, 18.704], [8.422, 9.091, 23.633], [9.892, 9.096, 22.244], [4.639, 2.091, 22.244], [4.653, 0.348, 18.661], [3.633, 2.496, 18.973], [7.166, 5.593, 22.049], [9.89, 5.593, 22.238], [3.185, 7.276, 20.201], [5.015, 3.826, 18.498], [5.974, 7.592, 20.279], [7.34, 2.114, 19.976], [8.421, 2.093, 23.635], [4.641, 9.09, 22.242], [7.167, 9.087, 22.051], [7.13, 3.845, 24.005], [1.88, 7.342, 24.001], [7.853, 9.77, 16.668], [1.917, 5.59, 22.046], [9.938, 7.342, 18.732], [6.361, 9.562, 18.175], [4.641, 5.59, 22.242], [0.505, 0.346, 22.534], [5.96, 3.771, 20.374], [3.723, 8.978, 18.479], [6.136, 5.591, 18.616], [2.2, 9.047, 19.928], [1.942, 2.002, 19.892], [9.572, 7.341, 24.054], [8.801, 9.013, 18.433], [0.508, 7.342, 22.53], [5.759, 7.34, 22.535], [3.172, 5.59, 23.63], [3.171, 2.092, 23.633], [4.321, 7.34, 24.058], [7.632, 5.486, 19.915], [3.172, 9.089, 23.632], [7.164, 2.091, 22.052], [7.128, 0.341, 24.005], [4.674, 7.171, 18.754], [5.576, 3.974, 16.516], [5.128, 7.133, 16.772], [4.247, 4.716, 13.698], [0.905, 6.054, 18.196], [5.032, 8.49, 14.372], [1.604, 1.382, 15.243], [6.674, 0.08, 15.381], [9.053, 8.681, 13.216], [1.813, 5.244, 14.569], [5.487, 1.81, 15.829], [7.805, 1.704, 13.441], [10.342, 4.027, 16.552], [2.076, 7.535, 16.134], [6.795, 5.872, 16.481]]}, "run_times": ["melt and quench of 2 cells with the learned potential PET-MAD, 64 runs (158 atoms): 3,027 to 5,849 s each on 4 vCPUs (AMD EPYC).", "r²SCAN relaxation, 123 runs (158 atoms): 144 to 1,060 s each on 16 vCPUs (AMD EPYC, Intel Xeon).", "HSE06 single point, 4 runs (158 atoms): 428 to 952 s each on 16 vCPUs (AMD EPYC, Intel Xeon)."]}